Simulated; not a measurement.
{"film": "amorphous InGaZnO₄", "defect": "one added H", "method": "Plane-wave PAW DFT in VASP 6.6.1, with the potentials In_d, Ga_d_GW, Zn, O and H, at 450 eV, in a periodic amorphous cell of about 72 metal atoms, made self-consistent at the one k-point (¼, ¼, ¼). Each run begins with a rough one in PBEsol, which in a charged cell gives a BRMIX warning, as it starts from neutral atoms. Every run is a single point at a structure that r²SCAN relaxed in our DFT code, in a cell that a learned potential had quenched. A defect's structure is a minimum from a search about one site. It needn't be the lowest there, nor its charge the stable one. The cell has one defect for about 100 O, and a uniform background cancels any charge. Its O are matched to the perfect film's by the least movement, which also names any vacant site, and a distance from the defect is from the nearest of that site and its H. The O K edge is the absorption of X-rays by one O's 1s electron, in the dipole approximation, as the mean of three polarisations. The cell is made self-consistent, without spin, with a whole 1s electron or half of one taken from that O and from the cell, in the meta-GGA r²SCAN or LAK. With that density held, the empty levels are found at four special k-points. A line's energy is its level, plus the cost in total energy of the whole hole in the same functional, plus one constant for each method, which puts crystalline ZnO's highest peak at 537.6 eV, the median of seven published spectra, which span 1.1 eV. Lines are Gaussians, 1 eV wide at half height, and there are no vibrations or excitations of a second electron. Everything is for 528 to 548 eV. The edge is where the cross-section first reaches 0.25 Mb, the mean energy is weighted by it, and a peak is a maximum that stands out by 3% of the highest. An initial-state shift is the depth of r²SCAN's 1s level with no hole, less the mean in the perfect cell. For that, the levels of the half of the atoms that lie furthest from the defect are aligned with the perfect cell's. The O is the hydroxyl's, or at a vacancy the one within 4 Å whose level the vacancy changes most, up or down. It's compared with the O at the same site of the perfect film. A film's spectrum would be the mean over all its O. The initial-state shifts aren't corrected for the charged defect's periodic images or background. In, Ga and Zn count as bonded to O within 2.65, 2.35 and 2.5 Å, and to H within 2.45, 2.2 and 2.25, and H to O within 1.3.", "film's_making": "The film is modelled by 8 cubic, periodic and stoichiometric cells of 168 atoms, with no surface and no hydrogen of their own. A learned potential cooled each from a melt, at 10 K/ps from 1,900 to 700 K, at no pressure. r²SCAN relaxed the cells to zero pressure, though a cube keeps a shear stress of about 1 GPa, and aged them: it put a vacancy (neutral, and +2) or a proton at each O, or a hydride beside each metal atom, relaxed, undid that and relaxed again, and kept any form that was over 0.04 eV lower with no O–O or metal–metal bond. A wider search can still find lower ones. A sputtered or ALD film isn't made so, and its structure may differ.", "known_errors": "At three sites in r²SCAN with a whole hole, a 3×3×3 mesh in place of the four k-points changed the cross-section by 1% on average, and moved the edge and peaks by at most 0.1 eV, though a faint peak can come or go. No larger cell was tried, and no second code has repeated a spectrum.", "lab_check": "Six measured peaks of crystalline β-Ga₂O₃, In₂O₃ and Mg(OH)₂ were compared with our nearest ones. On the scale that we had fixed beforehand, from the highest peaks of ZnO and MgO, r²SCAN's with a whole hole were 1.0 eV off on average, or 30% of the peaks' spacing, which misses our bar of 15%. That matched different peaks of MgO, so after seeing the spectra we set the scale here on ZnO alone. On it the miss is 0.5 eV (15%) with a whole hole in either functional, which is no fresh test. Half a hole does as well on the oxides, but gives no separate first peak in the hydroxide. The heights weren't checked, and we found no measured spectrum of a film like these or of a defect.", "series": "O K edges: added H atoms in amorphous InGaZnO₄", "cell": {"name": "cell 8, site 160", "atoms_with_no_defect": "In24 Ga24 Zn24 O96", "side_Å": 12.92, "film's_density_g/cm³": 5.84}, "charge": "+1", "hydrogen_is": "a hydroxyl", "atoms_within_4_Å_of_the_defect_or_described_below,_by_their_numbers_in_this_cell,_xyz_in_Å": "H 168: 0.00 0.00 0.00; O 103: 0.06 0.77 0.60; O 135: 0.02 -1.27 -1.39; Zn 53: 1.64 0.34 1.77; Zn 52: 0.04 2.36 -0.74; Zn 58: 1.56 -1.95 -0.38; O 160: 1.08 -1.60 1.64; In 15: -2.30 0.93 0.97; Ga 25: 0.25 -0.25 -2.91; O 95: 0.05 1.53 -2.53; Zn 50: -0.67 -1.46 2.53; O 159: -2.33 -0.95 1.81; O 154: -1.74 2.58 -0.17; O 153: -3.29 -0.05 -0.73; O 149: 3.20 1.16 0.80; Ga 36: -0.81 -2.89 -1.98; Zn 49: -2.82 0.44 -2.48; O 130: -0.32 -3.82 -0.47; O 165: 3.47 -1.71 -0.28; O 73: 1.60 3.39 -1.30; O 138: -1.49 -0.27 -3.70", "about_this_form": ["A wider search in r²SCAN has since found a lower form at this site and charge."], "O": "atom 103", "is": "a hydroxyl's O", "neighbours_(and_how_many_O_each_metal_has)": "Zn at 2.02 Å (5 O), Zn at 2.08 Å (4 O), In at 2.39 Å (6 O); H at 0.979 Å", "from_the_defect_Å": 0.98, "in_the_perfect_film": "Zn at 1.93 Å (5 O), Zn at 1.96 Å (4 O), Zn at 2.13 Å (4 O), In at 2.36 Å (6 O)", "moved_from_there_Å": 0.17, "initial-state_shift_in_r²SCAN_eV": 0.63, "of_which_the_change_from_the_perfect_film_eV": 1.13, "absorption_in_the_perfect_film": {"cross-section_in_Mb_at_every_0.5_eV_from_528_eV": {"r²SCAN, whole hole": "0.00 0.00 0.00 0.00 0.01 0.04 0.10 0.21 0.40 0.69 1.01 1.20 1.05 0.76 0.68 0.66 0.57 0.54 0.59 0.65 0.65 0.60 0.55 0.52 0.50 0.51 0.53 0.53 0.49 0.46 0.43 0.41 0.41 0.41 0.39 0.38 0.37 0.37 0.38 0.37 0.41", "r²SCAN, half a hole": "0.00 0.00 0.00 0.02 0.04 0.09 0.16 0.26 0.41 0.63 0.98 1.22 1.08 0.94 0.92 0.80 0.67 0.68 0.75 0.81 0.77 0.69 0.65 0.60 0.61 0.64 0.67 0.64 0.61 0.56 0.50 0.48 0.49 0.49 0.48 0.44 0.43 0.45 0.42 0.45 0.49", "LAK, whole hole": "0.00 0.00 0.00 0.00 0.02 0.05 0.13 0.26 0.47 0.78 1.07 1.16 0.91 0.67 0.66 0.65 0.56 0.54 0.58 0.63 0.61 0.56 0.51 0.48 0.47 0.49 0.51 0.50 0.46 0.44 0.42 0.41 0.42 0.41 0.38 0.37 0.36 0.37 0.37 0.37 0.42"}, "peaks_in_eV_(and_Mb)": {"r²SCAN, whole hole": "533.5 (1.21), 537.8 (0.66)", "r²SCAN, half a hole": "533.5 (1.22), 537.6 (0.81), 541.0 (0.67)", "LAK, whole hole": "533.4 (1.17), 537.6 (0.63), 541.0 (0.51)"}, "edge_eV": {"r²SCAN, whole hole": 531.61, "r²SCAN, half a hole": 531.46, "LAK, whole hole": 531.48}, "mean_energy_eV": {"r²SCAN, whole hole": 538.48, "r²SCAN, half a hole": 538.63, "LAK, whole hole": 538.42}}, "absorption_with_the_defect": {"cross-section_in_Mb_at_every_0.5_eV_from_528_eV": {"r²SCAN, whole hole": "0.00 0.00 0.00 0.00 0.00 0.00 0.00 0.00 0.01 0.04 0.11 0.24 0.43 0.72 1.07 1.22 1.03 0.90 1.12 1.28 1.10 0.93 0.93 0.88 0.74 0.61 0.51 0.51 0.53 0.52 0.48 0.45 0.40 0.37 0.37 0.37 0.37 0.38 0.36 0.34 0.33", "r²SCAN, half a hole": "0.00 0.00 0.00 0.00 0.00 0.00 0.00 0.01 0.03 0.07 0.13 0.22 0.35 0.56 0.86 0.98 0.78 0.68 0.81 0.98 1.01 1.05 1.18 1.23 1.19 0.99 0.79 0.72 0.75 0.74 0.69 0.63 0.55 0.51 0.47 0.45 0.44 0.44 0.42 0.39 0.41", "LAK, whole hole": "0.00 0.00 0.00 0.00 0.00 0.00 0.00 0.00 0.01 0.04 0.12 0.24 0.43 0.73 1.07 1.20 1.04 0.95 1.15 1.29 1.08 0.88 0.86 0.81 0.70 0.60 0.51 0.49 0.50 0.50 0.47 0.44 0.40 0.36 0.37 0.37 0.37 0.37 0.36 0.34 0.32"}, "peaks_in_eV_(and_Mb)": {"r²SCAN, whole hole": "535.4 (1.22), 537.4 (1.29)", "r²SCAN, half a hole": "535.4 (0.99), 539.5 (1.23)", "LAK, whole hole": "535.4 (1.20), 537.4 (1.30)"}, "edge_eV": {"r²SCAN, whole hole": 533.54, "r²SCAN, half a hole": 533.64, "LAK, whole hole": 533.52}, "mean_energy_eV": {"r²SCAN, whole hole": 539.3, "r²SCAN, half a hole": 539.98, "LAK, whole hole": 539.26}}, "change_from_the_perfect_film_eV": {"edge": {"r²SCAN, whole hole": 1.92, "r²SCAN, half a hole": 2.18, "LAK, whole hole": 2.04}, "mean energy": {"r²SCAN, whole hole": 0.82, "r²SCAN, half a hole": 1.35, "LAK, whole hole": 0.84}}, "run_times": ["r²SCAN ground state, with core levels and field gradients, in VASP, 2 runs (168 to 169 atoms): 492 to 840 s each on 16 vCPUs (AMD EPYC, Intel Xeon).", "r²SCAN single point with a core hole, and its absorption at that density, in VASP, 2 runs (168 to 169 atoms): 2,150 to 2,336 s each on 16 vCPUs (AMD EPYC, Intel Xeon).", "r²SCAN single point with half a core hole, and its absorption at that density, in VASP, 2 runs (168 to 169 atoms): 1,541 to 2,395 s each on 16 vCPUs (AMD EPYC, Intel Xeon).", "LAK single point with a core hole, and its absorption at that density, in VASP, 2 runs (168 to 169 atoms): 1,471 to 3,070 s each on 16 vCPUs (AMD EPYC, Intel Xeon).", "LAK ground state, with core levels and field gradients, in VASP, 2 runs (168 to 169 atoms): 1,074 to 1,145 s each on 16 vCPUs (AMD EPYC)."]}